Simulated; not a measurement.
{"formula": "Zr2TiAuO", "space_group": "P4/mmm", "property": "altermagnetism and spin splitting", "method": {"name": "r²SCAN", "program": "dft", "known_error": "Its classing of a given order agreed with a second analysis for all 137 antiferromagnets in our tests, so it is as sure as the calculated order and structure."}, "notes": ["These values belong to the calculated collinear order, which may well not be the real one, and another order would have others.", "The values leave out spin–orbit coupling.", "The remaining notes are on the crystal's structure and ground state.", "r²SCAN can give a metal moments that are too large, or that the real one lacks, and can choose the wrong order."], "caution": "The crystal's structure or ground state is in some doubt; see the notes after the results.", "structure": {"cell": {"a": 4.467, "c": 4.088}, "sites": [["Zr", "2e", 0, 0.5, 0.5], ["Ti", "1a", 0, 0, 0], ["Au", "1c", 0.5, 0.5, 0], ["O", "1b", 0, 0, 0.5]], "relaxed_in": "r²SCAN", "starting_structure": "a calculated one from the Alexandria database"}, "values": {"is_altermagnet": false, "largest_spin_moment_within_a_sphere_μB": 0.8}, "ground_state": {"method": "r²SCAN", "program": "dft", "energy_above_hull_meV_per_atom": 45, "magnetic_order": "antiferromagnetic"}, "notes_on_the_results": {"notes": ["In the calculated order, spins are opposed in all of the Ti–Ti pairs at 4.09 Å and in half at 4.47 Å. The real crystal's pattern can be another.", "It isn't an altermagnet, since a translation takes one spin's atoms to the other's, which makes the two spins' bands the same at every k-point. None of the orders that were searched is one.", "The remaining notes are on the crystal's structure and ground state.", "In its magnetic order, a distortion strains the crystal by up to 0.2%, which is averaged out in the structure that is given."]}}